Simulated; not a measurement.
{"formula": "CrNi2Pt", "space_group": "P4/mmm", "property": "magnetocrystalline anisotropy and orbital moments", "method": {"name": "r²SCAN with spin–orbit coupling, in the projected form, by second variation, summed by tetrahedra", "program": "dft", "known_error": "On 20 ferromagnetic metals in our tests, given their measured structures and orders, it had the measured easy direction for 16 and the anisotropy constant within a factor of two for 10, but another order can reverse its sign. r²SCAN has no unique form for spins that can tilt. On 60 random magnets with small cells, in the DFT code but with smearing, older PAW data and coarser k-meshes, the spin–orbit part in its multicollinear form, which we trust less, differed from the projected form's by a median of 21%, and had the other sign for 6. In the projected form, second variation came within 10% of self-consistent runs for 56 of the 58 of those that had both."}, "notes": ["The anisotropy field is 2K/M, the magnetic hardness is √(K/μ₀M²), and the bound on the energy product is for a coercivity as large as that field.", "With so heavy an element, second variation can be a third off a self-consistent result.", "The anisotropy is for 0 K, and includes the dipolar energy. We haven't tested the orbital moments against measurements.", "The remaining notes are on the crystal's structure and ground state.", "r²SCAN puts the magnetic metals Cr, Fe and Co too low in energy beside many of their compounds, so one that has been made can seem unstable, most of all where that element is among its competing phases.", "r²SCAN can give a metal moments that are too large, or that the real one lacks, and can choose the wrong order."], "structure": {"cell": {"a": 3.696, "c": 3.626}, "sites": [["Cr", "1a", 0, 0, 0], ["Ni", "2e", 0, 0.5, 0.5], ["Pt", "1c", 0.5, 0.5, 0]], "relaxed_in": "r²SCAN", "starting_structure": "a calculated one from the Open Quantum Materials Database"}, "values": {"anisotropy_constant_MJ_per_m3": 7.03, "anisotropy_energy_meV_per_magnetic_atom": 2.2, "easy_axis": "c", "direction_is_clear_of_the_k_point_error": true, "anisotropy_field_T": 34, "magnetic_hardness_parameter": 5.66, "bound_on_the_energy_product_kJ_per_m3": 55, "spin_magnetisation_T": 0.53, "orbital_moments_μB": {"spins along c": {"Cr": 0.053, "Ni": 0.02, "Pt": 0.078}, "spins along a": {"Cr": 0.009, "Ni": 0.013, "Pt": 0.075}}}, "ground_state": {"method": "r²SCAN", "program": "dft", "energy_above_hull_meV_per_atom": 79, "magnetic_order": "ferrimagnetic"}, "notes_on_the_results": {"notes": ["Spin–orbit coupling is added to the collinear state by second variation. In r²SCAN the spin moments within atomic spheres are Cr 2.86, Ni −0.37, Pt −0.12 μB. The magnetic atoms are taken to be those of Cr.", "The easy axis is c. Spins at right angles to it, along a, cost 2.17 meV per magnetic atom more, so K = 7.03 MJ/m³, to within about 0.27 from the k-points and how they are summed.", "In meV per magnetic atom, the energy along a less that along c is made of +2.23 from spin–orbit coupling in second variation with smearing, −0.05 from removing the smearing and −0.01 from the dipolar fields between the atoms (without a sample's shape). Half the change in each element's spin–orbit energy is Cr −0.39, Ni +0.08, Pt +2.43. That splits what two elements cause together equally between them, and would add up to the first part if second order were exact.", "Orbital moments are means over a site's atoms, projected on orthogonalised (Löwdin) atomic orbitals, in second variation, and positive where parallel to the atom's spin.", "The dipolar part is summed over the spin density of the run without spin–orbit coupling. It leaves out each atom's field on itself, taking an atom to be all the points that lie nearest to it.", "In its projected form, r²SCAN sees the spin density only along the direction that is being tested, so a tilt of the spins away from that direction has no exchange field.", "The finest k-mesh has 5,488 points. The directions' energies are summed on it by tetrahedra, which have no smearing but converge more slowly with the k-mesh. The density, the spin and orbital moments and the elements' shares have a Gaussian smearing of 0.1 eV. The PAW data and the cutoff, of 627 eV, are the defaults of the DFT code."]}, "run_times": {"this_property": ["r²SCAN single point (4 atoms, 686 k-points, spin-polarised): 16 s on 4 vCPUs (Intel Xeon).", "NumPy and SciPy, dipolar sum over the spin density: 2 s on 4 vCPUs (Intel Xeon).", "r²SCAN single point with force-theorem magnetic anisotropy, continued from the converged state (4 atoms, 686 k-points, 5,488-point k-mesh for the non-self-consistent bands, spin-polarised): 1.7 min on 4 vCPUs (Intel Xeon).", "Together these used 7.9 vCPU-minutes."]}}